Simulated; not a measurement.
{"formula": "Ti3TaFe2", "space_group": "P4/mmm", "property": "magnetic ground state among collinear orders", "method": {"name": "r²SCAN", "program": "dft", "known_error": "On metals of V to Ni other than oxides and halides in our tests, it told rightly whether a magnet has a net moment or is an antiferromagnet in 82 of 96, made strong magnets' net moments 14% too large on average, and gave moments to 13 of 22 that have no magnetic order. Its competing phases and elements may have used any of our builds. Put on one zero, their energies agreed within 0.13 meV per atom in nine of ten, but about one magnetic run in fifty ended in another state."}, "notes": ["The moments are spins alone, and a site's is that within a sphere whose radius is about 0.4 of its atom's shortest bond.", "A label such as Ti1 counts that element's sites, in the structure's order.", "The values with spin–orbit coupling rest on a further run, with no atom moved and the spins started along c. All the others leave it out.", "The polarisation is averaged over about 0.1 eV.", "Moments that are too large can reverse the polarisation's sign, as they do in iron.", "r²SCAN puts the magnetic metals Cr, Fe and Co too low in energy beside many of their compounds, so one that has been made can seem unstable, most of all where that element is among its competing phases.", "In our tests r²SCAN made most magnetic metals' net moments too large, a few by over half. A weak moment can be several times too large, and even a large one may not be real."], "structure": {"cell": {"a": 2.983, "c": 9.797}, "sites": [["Ti", "1a", 0, 0, 0], ["Ti", "2g", 0, 0, 0.2973], ["Ta", "1d", 0.5, 0.5, 0.5], ["Fe", "2h", 0.5, 0.5, 0.152]], "relaxed_in": "r²SCAN", "starting_structure": "a calculated one from the Alexandria database"}, "values": {"magnetic_order": "ferrimagnetic", "kind_of_order_is_decided_in_this_method": false, "net_moment_μB_per_formula_unit": 0.28, "magnetisation_T": 0.037, "site_moments_μB": {"Ti1": -0.57, "Ti2": -0.34, "Fe": 1.12}, "spin_polarisation_at_fermi_level_percent": 16, "with_spin_orbit": {"sizes_of_spin_moments_μB": {"Ti": {"from": 0.36, "to": 0.59}, "Fe": 1.18}, "net_spin_moment_μB_per_formula_unit": 0.3}, "without_it_on_the_same_k_points": {"sizes_of_spin_moments_μB": {"Ti": {"from": 0.36, "to": 0.59}, "Fe": 1.18}, "net_spin_moment_μB_per_formula_unit": 0.29}}, "ground_state": {"method": "r²SCAN", "program": "dft", "energy_above_hull_meV_per_atom": 40}, "notes_on_the_results": {"notes": ["The magnetic order is undecided, since the lowest states are too close to rank with confidence. The values are for one of them. Spins are opposed in all of the Fe–Ti1 pairs at 2.58 Å and in none of the Fe–Fe pairs at 2.98 Å.", "This is the lowest state found from 16 collinear starts. With the two compared states relaxed and with the full k-points, this state lies 1.2 meV per magnetic atom below the state without moments. The atoms that count as magnetic here are 1/3 of the Ti and all of the Fe."]}}